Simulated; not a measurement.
{"formula": "ScTi2Fe9", "space_group": "R-3m", "property": "Bader charges", "method": {"name": "r²SCAN, with Bader's analysis of the density", "program": "our DFT code", "known_error": "In our tests on over 100 crystals, our DFT code's and VASP's mean charges of an element differed by 0.01 e in the median, and by about 0.3 e at most, in perchlorates, where our DFT code's match a calculation with all the electrons."}, "notes": ["Sites are numbered by element in the order of the structure's list, and are given only where an element's atoms differ by 0.05 e or more.", "A Bader charge is not an oxidation state: in a salt it's usually smaller, and in an alloy it also counts how the atoms share the space.", "Our own script averages the atoms' charges, and gives any maximum of the density on a bond between two like atoms of a non-metal or metalloid to those atoms.", "Electrons between the atoms, as in an electride, count as an atom's unless the density has a maximum there.", "The remaining notes are on the crystal's structure and ground state.", "r²SCAN puts the magnetic metals Cr, Fe and Co too low in energy beside many of their compounds, so one that has been made can seem unstable, most of all where that element is among its competing phases.", "r²SCAN can give a metal moments that are too large, or that the real one lacks, and can choose the wrong order."], "structure": {"cell": {"a": 4.868, "c": 23.662}, "sites": [["Sc", "3a", 0, 0, 0], ["Ti", "6c", 0, 0, 0.1439], ["Fe", "3b", 0, 0, 0.5], ["Fe", "6c", 0, 0, 0.3331], ["Fe", "18h", 0.1653, 0.8347, 0.2482]], "relaxed_in": "r²SCAN", "starting_structure": "a calculated one from the Alexandria database"}, "values": {"mean_charges_e": {"Sc": 1.59, "Ti": 1.28, "Fe": -0.46}, "charges_of_unlike_sites_e": {"Fe1": -0.6, "Fe2": -0.34, "Fe3": -0.48}, "mean_basin_volumes_Å3": {"Sc": 10.9, "Ti": 11.2, "Fe": 14.3}}, "ground_state": {"method": "r²SCAN", "program": "our DFT code", "energy_above_hull_meV_per_atom": 34, "magnetic_order": "ferrimagnetic"}, "run_times": {"this_property": ["Our DFT code, r²SCAN single point with Bader charges (12 atoms, 500 k-points, spin-polarised): 28 s on 16 vCPUs (AMD EPYC)."]}}